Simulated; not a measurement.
{"formula": "Ti2O", "space_group": "P-3m1", "property": "dilute substitutional solute", "of": {"solute": "Cu"}, "method": {"name": "r²SCAN supercell, relaxed in a fixed cell and corrected for its strain", "program": "dft", "known_error": "In pure non-magnetic metals, plain r²SCAN missed 22 measured heats of solution by 0.13 eV on average and up to 0.5, 32 changes of volume by 0.6 Å³ and up to 3.8, with transition metals' the worst, and 18 bindings with a vacancy by 0.07 eV and up to 0.2, and all three heats at saturation were 0.3 to 0.7 eV too high; no compound was checked."}, "notes": ["One atom of Cu took the place of one of Ti or O in a supercell of 72 atoms that repeats every 9.6 Å, and the atoms were relaxed in the fixed cell. Each of two unlike sites was calculated.", "No site between the atoms was calculated. Each relaxation kept its starting symmetry, so a lower form with less would have been missed. Zero-point motion and the entropy of vibrations are left out.", "The remaining notes are on the crystal's structure and ground state.", "A real form can lie above another if it is made at high pressure or temperature. DFT can also misrank two forms, as r²SCAN puts rutile above anatase, and hcp Co above bcc."], "caution": "The crystal's structure or ground state is in some doubt; see the notes after the results.", "values": {"replaces": "Ti", "heat_of_solution_from_its_element_eV": 1.6, "chemical_potential_of_the_replaced_atom_for_that_heat_from_its_element_eV": -0.33, "heat_of_solution_at_saturation_eV": 1.69, "change_of_volume_Å3_per_solute_atom": 0.1}, "structure": {"cell": {"a": 2.952, "c": 4.813}, "sites": [["Ti", "2d", "1/3", "2/3", 0.2688], ["O", "1a", 0, 0, 0]], "relaxed_in": "r²SCAN", "starting_structure": "a calculated one from the Materials Project"}, "ground_state": {"method": "r²SCAN", "program": "dft", "energy_above_hull_meV_per_atom": 6, "magnetic_order": "none"}, "notes_on_the_results": {"notes": ["Its heat of solution on Ti is 1.60 eV, counted from fcc Cu (space group Fm-3m). That is for the growth of the host that favours the solute most, with a chemical potential, counted from the element at 0 K, of −0.33 eV for Ti, in equilibrium with solid TiO from the Materials Project. It would be 2.99 eV on O, in the growth that favours each. So those differences aren't site preferences. In a growth in which the host is poorest in Ti, the Cu prefers the site of Ti to that of O by 1.69 eV. In a growth in which the host is poorest in O, the Cu prefers the site of Ti to that of O by 1.24 eV. At saturation the heat on Ti is 1.69 eV, with chemical potentials, counted from the elements at 0 K, of −0.09 eV for Cu and −0.33 eV for Ti, in equilibrium with solid TiO from the Materials Project and solid Ti₄Cu₂O from the Materials Project. The higher that is, the less dissolves.", "Relaxing moves the nearest atoms: 3 O by 0.13 Å outwards on average. By the cell's stress and the host's bulk modulus, each atom of Cu would hardly change the crystal's volume, by 0.1 Å³. The Cu has next to no moment.", "The remaining notes are on the crystal's structure and ground state.", "The crystal lies 6 meV per atom above another structure of this formula, one built by analogy with a form of Ti₆O₂N, in space group Pnnm."]}, "run_times": {"this_property": ["Choice of a supercell: 3 s on 16 vCPUs (AMD EPYC).", "r²SCAN single point, 3 runs (3 atoms, 4,608 k-points): 8 to 10 s each on 4 vCPUs (AMD EPYC), summing to 28 s.", "r²SCAN single point, 4 runs (72 atoms): from 30 s (3×3×3 k-mesh, spin-polarised) to 3.0 min (192 k-points) on 16 vCPUs (AMD EPYC), summing to 7.3 min.", "r²SCAN relaxation in a fixed cell, 4 runs (72 atoms, 3×3×3 k-mesh): from 24 s (5 steps) to 1.7 min (7 steps) on 16 vCPUs (AMD EPYC), summing to 4.1 min.", "Together these used 3.1 vCPU-hours.", "Its runs, timed or not, include those on the perfect crystal, but not any shared ones behind its elements' energies and its competing phases."]}}